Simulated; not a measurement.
{"formula": "Au14SbAs", "space_group": "Amm2", "property": "electric field gradients and quadrupole couplings", "method": {"name": "r²SCAN", "program": "dft", "known_error": "These runs use's own PAW data, which differ from the ground state's."}, "notes": ["The gradients are for atoms at rest. Vzz is the tensor's principal value of largest size. A coupling is the size of eQVzz/h, for the isotope's tabulated quadrupole moment Q (Stone, IAEA, INDC(NDS)-0833, 2021). A site's number counts its element's sites in the structure's order.", "Spin–orbit coupling is left out, which can move the gradients at and beside Au and Sb. In our tests it moved some heavy elements' by next to nothing, and Bi's in Bi₂Se₃ by over half."], "caution": "Some of these results are doubtful; see the notes after them.", "structure": {"cell": {"a": 9.723, "b": 5.882, "c": 10.144}, "sites": [["Au", "2a", 0, 0, -0.0007], ["Au", "2a", 0, 0, 0.5], ["Au", "4c", 0.245, 0, 0.6677], ["Au", "4c", 0.25, 0, 0.1641], ["Au", "4d", 0, 0.2473, 0.2471], ["Au", "4e", 0.5, 0.2447, 0.7562], ["Au", "8f", 0.2431, 0.2497, 0.9148], ["Sb", "2b", 0.5, 0, 0.5013], ["As", "2b", 0.5, 0, 1.0203]], "relaxed_in": "r²SCAN", "starting_structure": "a calculated one from the Alexandria database"}, "values": {"sites": {"Au1": {"Vzz_1e21_V_per_m2": 1.04, "asymmetry": 0.86, "Vzz_axis": "along c", "isotope": "197Au", "quadrupole_coupling_size_MHz": 13.7, "highest_NQR_line_MHz": 7.66}, "Au2": {"Vzz_1e21_V_per_m2": 1.2, "asymmetry": 0.83, "Vzz_axis": "along c", "isotope": "197Au", "quadrupole_coupling_size_MHz": 15.8, "highest_NQR_line_MHz": 8.76}, "Au3": {"Vzz_1e21_V_per_m2": 4.79, "asymmetry": 0.76, "Vzz_axis": "towards a neighbouring Sb", "isotope": "197Au", "quadrupole_coupling_size_MHz": 63.3, "highest_NQR_line_MHz": 34.6}, "Au4": {"Vzz_1e21_V_per_m2": 3.03, "asymmetry": 0.77, "Vzz_axis": "at 13° to its shortest bond (to As)", "isotope": "197Au", "quadrupole_coupling_size_MHz": 40.1, "highest_NQR_line_MHz": 21.9}, "Au5": {"Vzz_1e21_V_per_m2": 0.91, "asymmetry": 0.77, "Vzz_axis": "along a", "isotope": "197Au", "quadrupole_coupling_size_MHz": 12.0, "highest_NQR_line_MHz": 6.59}, "Au6": {"Vzz_1e21_V_per_m2": 6.65, "asymmetry": 0.67, "Vzz_axis": "at 40° to its shortest bond (to As)", "isotope": "197Au", "quadrupole_coupling_size_MHz": 88.0, "highest_NQR_line_MHz": 47.2}, "Au7": {"Vzz_1e21_V_per_m2": 6.0, "asymmetry": 0.66, "Vzz_axis": "at 72° to its shortest bond (to Au)", "isotope": "197Au", "quadrupole_coupling_size_MHz": 79.3, "highest_NQR_line_MHz": 42.4}, "Sb": {"Vzz_1e21_V_per_m2": -1.94, "asymmetry": 0.23, "isotope": "121Sb", "quadrupole_coupling_size_MHz": 25.5, "highest_NQR_line_MHz": 7.57}, "As": {"Vzz_1e21_V_per_m2": -5.75, "asymmetry": 0.3, "isotope": "75As", "quadrupole_coupling_size_MHz": 43.3, "highest_NQR_line_MHz": 21.9}}}, "ground_state": {"method": "r²SCAN", "program": "dft", "energy_above_hull_meV_per_atom": 99, "magnetic_order": "none"}, "notes_on_the_results": {"notes": ["At Au1, a coarser mesh of k-points changes the gradient by 11%.", "At Au2, a coarser mesh of k-points changes the gradient by 13%.", "At Au5, a coarser mesh of k-points changes the gradient by 10%.", "At Au6, a coarser mesh of k-points changes the gradient by 6%.", "By Löwdin's projections in the DFT code, Au3's d orbitals hold 9.77 electrons, and dxy + dx²−y² − (dxz + dyz)/2 − dz² is +0.02, with z along the axis of Vzz; Au6's d orbitals hold 9.72 electrons, and dxy + dx²−y² − (dxz + dyz)/2 − dz² is +0.05, with z along the axis of Vzz; Au7's d orbitals hold 9.76 electrons, and dxy + dx²−y² − (dxz + dyz)/2 − dz² is +0.01, with z along the axis of Vzz. These counts move charge from anions to cations, so they compare only between sites with like neighbours, and to about 0.03 electron. A positive imbalance makes Vzz more positive, but uneven p orbitals, which aren't counted, often outweigh it.", "The gradient at Au1, Au2, Au3, Au4, Au5, Au6 and Au7 is less sure than the known error says. Those of linear gold(I) were 11 to 38% too small, and those of square-planar gold(III) up to 1.9 mm/s off, most of all where the measured one is near zero.", "At Sb and As, a coarser mesh of k-points may change the gradient by up to a quarter, or by 0.04 × 10²¹ V/m² where it is small.", "Where the asymmetry is near 1, Vzz's sign and axis say little."]}, "run_times": {"this_property": ["r²SCAN single point with electric field gradients (16 atoms, 640 k-points): 3.8 min on 4 vCPUs (Intel Xeon).", "r²SCAN single point with electric field gradients on a coarser k-mesh as a check (16 atoms, 375 k-points): 2.5 min on 4 vCPUs (Intel Xeon).", "r²SCAN single point (16 atoms, 864 k-points): 1.8 min on 16 vCPUs (Intel Xeon).", "Together these used 54 vCPU-minutes."]}}